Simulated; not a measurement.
{"formula": "YFeIr", "space_group": "Imma", "property": "magnetic ground state among collinear orders", "method": {"name": "r²SCAN", "program": "dft", "known_error": "On metals of V to Ni other than oxides and halides in our tests, it told rightly whether a magnet has a net moment or is an antiferromagnet in 82 of 96, made strong magnets' net moments 14% too large on average, and gave moments to 13 of 22 that have no magnetic order. Its competing phases and elements may have used any of our builds. Put on one zero, their energies agreed within 0.13 meV per atom in nine of ten, but about one magnetic run in fifty ended in another state."}, "notes": ["The moments are spins alone, and a site's is that within a sphere whose radius is about 0.4 of its atom's shortest bond.", "The values with spin–orbit coupling rest on a further run, with no atom moved and the spins started along c. All the others leave it out.", "Moments that are too large can reverse the polarisation's sign, as they do in iron.", "r²SCAN puts the magnetic metals Cr, Fe and Co too low in energy beside many of their compounds, so one that has been made can seem unstable, most of all where that element is among its competing phases.", "In our tests r²SCAN made most magnetic metals' net moments too large, a few by over half. A weak moment can be several times too large, and even a large one may not be real."], "caution": "Some of these results are doubtful; see the notes after them.", "values": {"magnetic_order": "ferromagnetic", "kind_of_order_is_decided_in_this_method": true, "net_moment_μB_per_formula_unit": 2.69, "magnetisation_T": 0.6, "site_moments_μB": {"Y": -0.2, "Fe": 2.91, "Ir": 0.33}, "spin_polarisation_at_fermi_level_percent": -30, "with_spin_orbit": {"sizes_of_spin_moments_μB": {"Y": 0.2, "Fe": 2.91, "Ir": 0.32}, "net_spin_moment_μB_per_formula_unit": 2.68}, "without_it_on_the_same_k_points": {"sizes_of_spin_moments_μB": {"Y": 0.21, "Fe": 2.91, "Ir": 0.32}, "net_spin_moment_μB_per_formula_unit": 2.69}, "list_of_orders": [{"order": "parallel spins", "energy_meV_per_magnetic_atom": 0}, {"order": "spins opposed in none of the Fe–Fe pairs at 2.55 Å, 1/4 at 4.59 Å and half at 5.59 Å", "energy_meV_per_magnetic_atom": 7.6}, {"order": "spins opposed in none of the Fe–Fe pairs at 2.55 Å, half at 4.59 Å and all at 5.59 Å", "energy_meV_per_magnetic_atom": 47}, {"order": "spins opposed in half of the Fe–Fe pairs at 2.55 Å, half at 4.59 Å and none at 5.59 Å", "energy_meV_per_magnetic_atom": 84}, {"order": "spins opposed in all of the Fe–Fe pairs at 2.55 Å, all at 4.59 Å and none at 5.59 Å", "energy_meV_per_magnetic_atom": 150}]}, "structure": {"cell": {"a": 5.097, "b": 5.591, "c": 7.292}, "sites": [["Y", "4e", 0, 0.25, 0.6247], ["Fe", "4c", 0.25, 0.25, 0.25], ["Ir", "4a", 0, 0, 0]], "relaxed_in": "r²SCAN", "starting_structure": "a calculated one, made by putting other elements into a structure from the Materials Project or the Crystallography Open Database and relaxing it with the learned potential PET-OMat"}, "ground_state": {"method": "r²SCAN", "program": "dft", "energy_above_hull_meV_per_atom": 4}, "notes_on_the_results": {"notes": ["By their coarse meshes of k-points, the list's energies can be several meV off.", "The polarisation is averaged over about 0.1 eV, and is negative since it favours the minority spin.", "This is the lowest state found from 12 collinear starts. The list's distances and energies, per Fe, are from rougher runs with fewer k-points, on the structure relaxed from parallel spins. With the two compared states relaxed and with the full k-points, the best other state lies 7.6 meV per Fe higher. The best other state turns over less often than the simplest orders do, as with two layers up and two down, or unevenly, as with one spin in four. Against parallel spins, the lowest of the simplest lies at +47 meV per Fe with the full k-points. The list leaves out further states, from +98 up."]}}